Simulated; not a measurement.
{"formula": "URhSn", "space_group": "P-62m", "property": "Bader charges", "method": {"name": "r²SCAN, with Bader's analysis of the density", "program": "our DFT code", "known_error": "In our tests on over 100 crystals, our DFT code's and VASP's mean charges of an element differed by 0.01 e in the median, and by about 0.3 e at most, in perchlorates, where our DFT code's match a calculation with all the electrons."}, "notes": ["Sites are numbered by element in the order of the structure's list, and are given only where an element's atoms differ by 0.05 e or more.", "A Bader charge is not an oxidation state: in a salt it's usually smaller, and in an alloy it also counts how the atoms share the space.", "Our own script averages the atoms' charges, and gives any maximum of the density on a bond between two like atoms of a non-metal or metalloid to those atoms.", "Electrons between the atoms, as in an electride, count as an atom's unless the density has a maximum there.", "The values leave out spin–orbit coupling.", "The remaining notes are on the crystal's structure and ground state.", "A partly filled 5f shell has several states in r²SCAN, and a calculation can end in one that is up to 0.1 eV per atom above the lowest, with another gap and another ranking of the magnetic orders. In our tests, r²SCAN's volumes for metals with moments on uranium ran from 4% too small to 7% too large.", "DFT can miss strong correlation in the 5f bands of uranium, so the real states at the Fermi level may be quite different.", "r²SCAN can give a metal moments that are too large, or that the real one lacks, and can choose the wrong order."], "caution": "The crystal's structure or ground state is in some doubt; see the notes after the results.", "structure": {"cell": {"a": 7.388, "c": 4.072}, "sites": [["U", "3f", 0.4153, 0, 0], ["Rh", "1a", 0, 0, 0], ["Rh", "2d", "1/3", "2/3", 0.5], ["Sn", "3g", 0.7487, 0, 0.5]], "relaxed_in": "r²SCAN", "starting_structure": "a calculated one from the Materials Project"}, "values": {"mean_charges_e": {"U": 1.42, "Rh": -1.28, "Sn": -0.13}, "charges_of_unlike_sites_e": {"Rh1": -1.13, "Rh2": -1.36}, "mean_basin_volumes_Å3": {"U": 21.4, "Rh": 21.4, "Sn": 21.4}}, "ground_state": {"method": "r²SCAN", "program": "our DFT code", "energy_above_hull_meV_per_atom": 0, "magnetic_order": "antiferromagnetic", "kind_of_order_is_decided_in_this_method": false}, "notes_on_the_results": {"notes": ["The remaining notes are on the crystal's structure and ground state.", "Learned potentials relaxed some other structures of this formula and put them higher, and DFT didn't calculate them, so one may still be lower.", "The ground state's moments on uranium are the spins alone, without the orbital moments that spin–orbit coupling brings. The real moments on uranium, and their order, may be quite different, and in many such metals they vanish.", "The magnetic order is undecided, since the lowest states are too close to rank with confidence.", "In its magnetic order, a distortion strains the crystal by up to 0.2%, which is averaged out in the structure that is given."]}, "run_times": {"this_property": ["Our DFT code, r²SCAN single point with Bader charges (18 atoms, 288 k-points, spin-polarised): 5.5 min on 16 vCPUs (AMD EPYC)."]}}